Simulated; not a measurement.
{"formula": "TiSnO4", "space_group": "Cm", "property": "point defect", "of": {"defect": "interstitial Ti"}, "method": {"name": "HSE06 supercell at one k-point, with the atoms held where r²SCAN left them after a search in PBEsol, and corrected for its size", "program": "VASP 6.6.1, with our DFT code for the band gap and the permittivities, and pydefect 0.10.1 for the correction"}, "notes": ["Charges from +4 to +2 were calculated, in a supercell of 90 atoms whose images lie 9.9 Å apart. There, at one mean-value k-point, away from Γ, VASP relaxed seven defect structures with PBEsol, and then, with r²SCAN, the best at each charge that the defect held. A relaxation stops, often at its first step in the second functional, once it is predicted to gain under 4 meV more in the first or 8 meV in the second, and that gain is counted. One that runs out of steps may have up to 50 meV left. The size correction (after Kumagai and Oba) uses a static permittivity of 19 to 59 by axis.", "Where Ti has a partly filled d or f shell, its levels are less sure, since its structures and spins come from semilocal functionals, and a hybrid too can misplace such a shell.", "Each charge's spin was chosen at a k-point that splits degenerate levels, and in PBEsol unless another came close there, so a higher one may be the true one. Only its likeliest places were calculated, so a lower one may have been missed. Only the nearest neighbours are listed, so longer bonds may be left out.", "In such a compound of Ti, HSE06's gap may be too wide as well as too narrow, and the levels' depths err with it.", "The remaining notes are on the crystal's structure and ground state.", "The gap in r²SCAN is typically 20 to 30% too narrow, by our tests."], "caution": "Some of these results are doubtful; see the notes after them.", "values": {"host_band_gap_eV": 3.67, "stable_charges": null, "transition_levels": [{"charges": "+4/+3", "above_valence_band_eV": 2.76, "below_conduction_band_eV": 0.91}, {"charges": "+3/+2", "above_valence_band_eV": 3.33, "below_conduction_band_eV": 0.34}, {"charges": "+2/+1", "above_valence_band_eV": null, "below_conduction_band_eV": null}, {"charges": "+1/0", "above_valence_band_eV": null, "below_conduction_band_eV": null}]}, "structure": {"cell": {"a": 9.078, "b": 6.603, "c": 7.346, "beta": 112.33}, "sites": [["Ti", "2a", 0, 0, 0], ["Ti", "2a", 0.02, 0, 0.5073], ["Ti", "2a", 0.3414, 0, 0.8175], ["Sn", "2a", 0.343, 0, 0.317], ["Sn", "2a", 0.6761, 0, 0.1499], ["Sn", "2a", 0.6811, 0, 0.6532], ["O", "2a", 0.1153, 0, 0.7772], ["O", "2a", 0.2446, 0, 0.5303], ["O", "2a", 0.4383, 0, 0.1052], ["O", "2a", 0.5667, 0, 0.8463], ["O", "2a", 0.7909, 0, 0.4534], ["O", "2a", 0.9136, 0, 0.1893], ["O", "4b", 0.0144, 0.297, 0.4802], ["O", "4b", 0.1692, 0.1922, 0.1442], ["O", "4b", 0.351, 0.3019, 0.829]], "relaxed_in": "r²SCAN", "starting_structure": "a calculated one from the Materials Project"}, "ground_state": {"method": "r²SCAN", "program": "our DFT code", "energy_above_hull_meV_per_atom": 34, "magnetic_order": "none"}, "notes_on_the_results": {"notes": ["VASP then ran HSE06 on three of the defect's structures and on the perfect cell, with the atoms held. Those are the states that were stable in r²SCAN or might become so, with any other spin that lay lowest in PBEsol but that neither of the two could hold, and the hybrid hasn't tested any other charge. The valence-band top is the perfect cell's highest level, moved by r²SCAN's step from its k-point to the true top, and the gap of 3.7 eV is HSE06's by our DFT code. These values leave out spin–orbit coupling, which hardly changes the ground state's gap.", "As the Fermi level rises through the gap, the defect's charge seems to go from +4 to +3, then +2, then +1, then 0. (+4/+3) lies 2.76 eV above the valence-band top and 0.91 eV below the conduction-band bottom. (+3/+2) lies 3.33 eV above the valence-band top and 0.34 eV below the conduction-band bottom. (+2/+1) isn't settled: at a charge of +1, its electron might trap itself in so polar a crystal, and no distortion that would trap it was calculated. (+1/0) isn't settled: at a charge of +1, its electron might trap itself in so polar a crystal, and no distortion that would trap it was calculated. It isn't known whether the defect can turn negative.", "Counting from the valence-band top, the study from r²SCAN's energies, in the same gap, has (+4/+3) at 2.73 eV; (+3/+2) unsettled at 3.06 eV; (+2/+1) not settled; (+1/0) not settled. That study's energy at a charge of +3 isn't plain r²SCAN's, whose self-interaction tends to spread a carrier. The trapped electron's energy is taken from its orbital, as calculated in the same structure without that carrier. Not all of that study's levels are settled.", "At a charge of +4, it has 5 O at 1.83 to 2.08 Å. At a charge of +3, with one unpaired electron and 86% of the atoms' spin on two Ti, it has 6 O at 1.90 to 2.19 Å. At a charge of +2, it has 6 O at 1.91 to 2.14 Å.", "At a charge of +2, HSE06 leaves a force of 0.9 eV/Å, net of any in the perfect cell, on an atom, so that state might gain up to some tenths of an eV by relaxing. With self-interaction taken out, the study in r²SCAN traps an electron 0.94 eV from the conduction-band bottom, at a charge of +3. Methods can differ by half an eV or more on such a carrier, even on one structure.", "The remaining notes are on the crystal's structure and ground state.", "Another structure of this formula, one from the Materials Project in space group Cmmm, lies 9 meV per atom below the crystal."], "on_the_method": {"known_error": "This sort of defect wasn't checked systematically, but donors' levels deeper than 0.1 eV were 0.3 eV from measured ones on average, and anion vacancies' 0.5 eV."}}, "run_times": {"this_property": ["Our DFT code, r²SCAN single point (18 atoms, 48 k-points): 13 s on 4 vCPUs (AMD EPYC).", "Our DFT code, HSE06 single point (18 atoms, 48 k-points): 56 s on 16 vCPUs (AMD EPYC).", "Our DFT code, r²SCAN single point with band energies (18 atoms, 100 k-points, bands at 4 k-points): 22 s on 4 vCPUs (AMD EPYC).", "Our DFT code, r²SCAN DFPT Γ-point phonons, permittivity and Born charges with their ground state (18 atoms, 75 k-points, further k-points of its own for the field's response): 65 s on 16 vCPUs (AMD EPYC).", "pydefect, finite-size charge corrections, 18 runs: 2 to 8 s each on 4 vCPUs, summing to 57 s.", "Its runs, timed or not, include those on the perfect crystal, and the semilocal search for the defect's structures."]}}